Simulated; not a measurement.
{"formula": "K2GeSi6O15", "space_group": "Cc", "property": "band gap", "method": {"name": "HSE06, without phonons or spin–orbit coupling, but for the values that name the coupling", "program": "dft"}, "notes": ["Coordinates of k are in the reciprocal axes of the conventional cell."], "values": {"band_gap_eV": 6.51, "gap_type": "indirect", "valence_top_at": "zone-boundary point k = (0.5, 0.5, 0)", "conduction_bottom_at": "Γ", "least_direct_gap_eV": 6.65, "least_direct_gap_at": "Γ", "band_gap_with_spin_orbit_eV": 6.51}, "structure": {"cell": {"a": 12.576, "b": 7.165, "c": 14.807, "beta": 106.89}, "sites": [["K", "4a", 0, 0.0579, 0], ["K", "4a", 0.0365, 0.3134, 0.3067], ["Ge", "4a", 0.2912, 0.2487, 0.8813], ["Si", "4a", 0.0575, 0.2253, 0.7313], ["Si", "4a", 0.2225, 0.4915, 0.5391], ["Si", "4a", 0.2253, 0.0372, 0.2142], ["Si", "4a", 0.2659, 0.0753, 0.5196], ["Si", "4a", 0.3296, 0.4126, 0.2494], ["Si", "4a", 0.4901, 0.0439, 0.0367], ["O", "4a", 0.0317, 0.342, 0.6341], ["O", "4a", 0.096, 0.0158, 0.7082], ["O", "4a", 0.0969, 0.4263, 0.025], ["O", "4a", 0.1494, 0.3325, 0.812], ["O", "4a", 0.2024, 0.2757, 0.5003], ["O", "4a", 0.224, 0.0463, 0.9258], ["O", "4a", 0.2347, 0.0292, 0.1066], ["O", "4a", 0.2353, 0.2547, 0.2484], ["O", "4a", 0.2929, 0.3915, 0.9866], ["O", "4a", 0.2909, 0.4755, 0.6501], ["O", "4a", 0.31, 0.1039, 0.7808], ["O", "4a", 0.3582, 0.4499, 0.8373], ["O", "4a", 0.4004, 0.1137, 0.5488], ["O", "4a", 0.439, 0.176, 0.9485], ["O", "4a", 0.4428, 0.2939, 0.2584]], "relaxed_in": "r²SCAN", "starting_structure": "a measured one from the Crystallography Open Database"}, "ground_state": {"method": "r²SCAN", "program": "dft", "energy_above_hull_meV_per_atom": 0, "band_gap_eV": 5.36, "magnetic_order": "none"}, "notes_on_the_results": {"notes": ["Spin–orbit coupling doesn't change the gap in r²SCAN on this structure, and so is taken not to change HSE06's."], "on_the_method": {"known_error": "In our tests on 19 crystals other than halides to which it gave over 6 eV, HSE06 missed the measured gap, mostly an edge of absorption, by 0.65 eV on average, and was usually too narrow."}}, "run_times": {"this_property": ["HSE06 single point with band energies (48 atoms, 15 k-points, bands at 6 k-points): 4.2 min on 16 vCPUs (AMD EPYC).", "r²SCAN+SOC single point with band energies (48 atoms, 15 k-points, with a search for the band edges over many further k-points): 4.0 min on 16 vCPUs (AMD EPYC).", "Together these used 2.2 vCPU-hours.", "Of these, the runs added for a study of the band edges with spin–orbit coupling (methods run: r²SCAN+SOC) used 65 vCPU-minutes.", "A calculation may also rest on runs that weren't added for it."]}}